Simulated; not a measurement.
{"formula": "Rb4SrMn3F12", "space_group": "Im-3m", "property": "Bader charges", "method": {"name": "r²SCAN+U (U = 1.7 eV on Mn), with Bader's analysis of the density", "program": "our DFT code", "known_error": "In our tests on over 100 crystals, our DFT code's and VASP's mean charges of an element differed by 0.01 e in the median, and by about 0.3 e at most, in perchlorates, where our DFT code's match a calculation with all the electrons."}, "notes": ["A Bader charge is not an oxidation state: in a salt it's usually smaller, and in an alloy it also counts how the atoms share the space.", "Our own script averages the atoms' charges, and gives any maximum of the density on a bond between two like atoms of a non-metal or metalloid to those atoms.", "The remaining notes are on the crystal's structure and ground state.", "In our tests on five chlorides and bromides, the gap in r²SCAN with a U was up to 1.5 eV too narrow. We have tested no fluoride, whose gap may be several eV too narrow.", "r²SCAN+U can choose the wrong magnetic order, or give one to a crystal that really has none."], "structure": {"cell": {"a": 8.725}, "sites": [["Rb", "8c", 0.25, 0.25, 0.25], ["Sr", "2a", 0, 0, 0], ["Mn", "6b", 0, 0.5, 0.5], ["F", "12d", 0.25, 0, 0.5], ["F", "12e", 0.2661, 0, 0]], "relaxed_in": "r²SCAN+U (U = 1.7 eV on Mn)", "starting_structure": "a calculated one from the Alexandria database"}, "values": {"mean_charges_e": {"Rb": 0.91, "Sr": 1.68, "Mn": 1.64, "F": -0.85}, "mean_basin_volumes_Å3": {"Rb": 24.9, "Sr": 15.5, "Mn": 9.9, "F": 15.6}}, "ground_state": {"method": "r²SCAN+U", "program": "our DFT code", "energy_above_hull_meV_per_atom": 33, "magnetic_order": "antiferromagnetic"}, "run_times": {"this_property": ["Our DFT code, r²SCAN+U single point with Bader charges (40 atoms, 54 k-points, spin-polarised): 38 s on 16 vCPUs (Intel Xeon)."]}}